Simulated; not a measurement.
{"formula": "Pb2Mg(BO3)2", "space_group": "C2/m", "property": "refractive index and optical absorption", "method": {"name": "r²SCAN by independent particles, moved to HSE06's gap, without excitons, local fields, phonons or spin–orbit coupling", "program": "dft", "known_error": "In our tests on 54 crystals with direct gaps over 1.2 eV, it missed the refractive index measured below the gap by 3% on average, while Abbe numbers were about a quarter too high, and absorption near the edge was often only half the measured."}, "notes": ["Local fields, which are strong in a molecule or a molecular ion, would lower the index most along its bonds, and can halve the birefringence. If p, d or f levels of Pb form a band edge, spin–orbit coupling mixes them, which can shrink the spread between polarisations.", "The onsets share the error of HSE06's gap. In our tests on 56 compounds of Tl, Pb or Bi, HSE06 without spin–orbit coupling missed the measured gap by 0.5 eV on average, and was usually too wide.", "Coordinates of k are in the reciprocal axes of the conventional cell.", "The remaining notes are on the crystal's structure and ground state.", "The gap in r²SCAN is typically 20 to 30% too narrow, by our tests.", "With spin–orbit coupling a gap in r²SCAN is usually too narrow, so it needn't be nearer the real one than the gap without."], "caution": "Some of these results are doubtful; see the notes after them.", "structure": {"cell": {"a": 9.12, "b": 5.193, "c": 6.141, "beta": 116.42}, "sites": [["Pb", "4i", 0.2076, 0, 0.6861], ["Mg", "2a", 0, 0, 0], ["B", "4i", 0.4299, 0, 0.2227], ["O", "4i", 0.2635, 0, 0.1513], ["O", "8j", 0.013, 0.2702, 0.254]], "relaxed_in": "r²SCAN", "starting_structure": "a calculated one, made by putting other elements into a structure from the Materials Project or the Crystallography Open Database and relaxing it with the learned potential PET-OMat"}, "values": {"refractive_index_at_long_wavelengths": 2.11, "electronic_permittivity": 4.47, "refractive_index_at_589_nm": 2.18, "refractive_index_at_589_nm_by_polarisation": {"nearly perpendicular to the ab plane": 2.09, "along b": 2.2, "at 9° from a": 2.25}, "birefringence_at_long_wavelengths": 0.145, "birefringence_at_589_nm": 0.167, "abbe_number": 23, "onset_of_direct_absorption_at_1_per_μm_eV": 4.14, "onset_above_band_gap_eV": 0.42, "onset_of_direct_absorption_at_10_per_μm_eV": 4.51, "direct_absorption_at_589_nm_per_μm": 0, "efficiency_of_an_ideal_solar_cell_0.5_μm_thick_by_direct_absorption_percent": 0.0}, "ground_state": {"method": "r²SCAN", "program": "dft", "energy_above_hull_meV_per_atom": 30, "magnetic_order": "none"}, "notes_on_the_results": {"notes": ["Every transition is moved up by 0.65 eV, which makes the least direct gap 4.13 eV, as in HSE06. The band gap in HSE06 is 3.72 eV, and without phonons nothing is absorbed between the two.", "The transition across r²SCAN's least direct gap, at the zone-boundary point k = (1, 0, 0), is allowed: its Kane energy 2|p|²/m is 3.47 eV, as a mean over polarisations.", "Some polarisation reaches 1 per μm at 4.13 eV, and at 4.48 eV all of them do, a spread of 0.35 eV. The first polarisation lies nearly perpendicular to the bc plane and the last at 7° from c, 90° apart.", "Up to 11 eV, the mean ε₂, smoothed by 0.1 eV, has peaks of 6.3 at 7.0 eV and 5.9 at 8.2 eV.", "Spin–orbit coupling, which is left out, narrows the least direct gap by 0.34 eV, and may move the onsets by as much."]}, "run_times": {"this_property": ["HSE06 single point with band energies (11 atoms, 36 k-points, bands at 5 k-points): 6 s on 16 vCPUs (AMD EPYC).", "r²SCAN single point with independent-particle optics (11 atoms, 135 k-points, 71 bands, k·p interpolation between the k-points): 60 s on 4 vCPUs (Intel Xeon).", "r²SCAN single point with independent-particle optics (11 atoms, 135 k-points, 1 k-point for the optics, 17 empty bands): 22 s on 4 vCPUs (Intel Xeon).", "Together these used 7.1 vCPU-minutes."]}}